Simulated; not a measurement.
{"formula": "CaScAuSn", "space_group": "F-43m", "property": "Mössbauer parameters", "of": {"nucleus": "119Sn"}, "method": {"name": "r²SCAN", "program": "dft", "known_error": "In our tests its isomer shifts missed 27 measured ones by 0.12 mm/s on average, and its splittings were typically a quarter off, and too large for tin(II)."}, "notes": ["The parameters are for atoms at rest. Velocities are for the γ ray of 23.87 keV.", "The isomer shift is against CaSnO₃ or SnO₂, from the density at the nucleus by a straight line that is fitted to the measured shifts of 27 sites. How well it ranks similar crystals hasn't been tested.", "The values leave out spin–orbit coupling."], "values": {"sites": {"Sn": {"isomer_shift_mm_per_s": 2.01, "quadrupole_splitting_mm_per_s": 0}}}, "structure": {"cell": {"a": 7.186}, "sites": [["Ca", "4a", 0, 0, 0], ["Sc", "4b", 0.5, 0.5, 0.5], ["Au", "4c", 0.25, 0.25, 0.25], ["Sn", "4d", 0.75, 0.75, 0.75]], "relaxed_in": "r²SCAN", "starting_structure": "a calculated one from the Alexandria database"}, "ground_state": {"method": "r²SCAN", "program": "dft", "energy_above_hull_meV_per_atom": 120, "magnetic_order": "none"}, "notes_on_the_results": {"notes": ["By Löwdin's projections, Sn's valence shell holds 1.47 s and 3.46 p electrons. These counts move charge from anions to cations, so they compare only between sites with like neighbours, and to about 0.03 electron. In a few test crystals an s electron was worth about +3.6 mm/s of shift, and a p electron −0.4."]}, "run_times": {"this_property": ["r²SCAN single point with electric field gradients, 2 runs (4 atoms): 10 s (16×16×16 k-mesh) and 17 s (22×22×22 k-mesh) on 4 vCPUs (AMD EPYC).", "r²SCAN single point (4 atoms, 13×13×13 k-mesh): 9 s on 4 vCPUs (AMD EPYC).", "Together these used 2.4 vCPU-minutes."]}}